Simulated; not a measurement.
{"formula": "MgTiSiO5", "space_group": "Cc", "property": "band gap under pressure", "method": {"name": "r²SCAN, from cells of slightly less and more volume with the shape and atoms relaxed, at 0 K", "program": "dft", "known_error": "In our tests of r²SCAN on nine mostly stiff crystals without moments, the gap's dE/d ln V was on average 1.0 eV from the measured one and its dE/dP 7 meV per GPa, though a soft crystal's error per GPa can be many times that."}, "notes": ["The remaining notes are on the crystal's structure and ground state.", "In a wide-gap oxide of Ti, V, Nb, Ta, Mo or W, the gap in r²SCAN is typically 0 to 15% below the measured edge of absorption, by our tests."], "caution": "Some of these results are doubtful; see the notes after them.", "structure": {"cell": {"a": 6.817, "b": 8.139, "c": 7.076, "beta": 115.12}, "sites": [["Mg", "4a", 0, 0.1771, 0], ["Ti", "4a", 0.0669, 0.5108, 0.3017], ["Si", "4a", 0.0835, 0.1583, 0.5641], ["O", "4a", 0.0647, 0.415, 0.0656], ["O", "4a", 0.1727, 0.2883, 0.4446], ["O", "4a", 0.2487, 0.0078, 0.681], ["O", "4a", 0.3795, 0.447, 0.901], ["O", "4a", 0.5221, 0.2451, 0.2336]], "relaxed_in": "r²SCAN", "starting_structure": "a calculated one from the Materials Project"}, "values": {"gap_slope_with_pressure_meV_per_GPa": null, "gap_slope_with_log_volume_eV": null, "least_direct_gap_slope_with_log_volume_eV": null, "hydrostatic_bulk_modulus_GPa": 110}, "ground_state": {"method": "r²SCAN", "program": "dft", "energy_above_hull_meV_per_atom": 62, "band_gap_eV": 3.45, "magnetic_order": "none"}, "notes_on_the_results": {"notes": ["With 2% less and more volume (steps of 0.02 in ln V), and the shape and atoms relaxed, the pressure changes by +2.40 and −1.98 GPa, which is a bulk modulus of 110 GPa. Each 1% of volume changes a by 0.51%, b by 0.08% and c by 0.51%, and the angles too.", "The r²SCAN gap changes by −12 meV when squeezed and by +41 meV when stretched. Those make no single slope. The squeezed side alone gives a dE/d ln V of 0.62 eV and the stretched side 2.03, and neither counts as a result.", "The least direct gap changes by −1 meV when squeezed and by +44 meV when stretched. Those make no single slope. The squeezed side alone gives a dE/d ln V of 0.04 eV and the stretched side 2.19, and neither counts as a result.", "Its elastic constants didn't settle whether the structure is mechanically stable, and these results are for it with its symmetry kept.", "The remaining notes are on the crystal's structure and ground state.", "The crystal's relaxation moved far from the starting structure."]}, "run_times": {"this_property": ["r²SCAN relaxation in a fixed cell, 9 runs (16 atoms, 245 k-points): from 34 s (5 steps) to 1.7 min (8 steps) on 16 vCPUs (Intel Xeon), summing to 7.8 min.", "r²SCAN single point with band energies, 2 runs (16 atoms, 63 k-points, bands at 58 k-points): 25 to 26 s each on 4 vCPUs (Intel Xeon).", "r²SCAN single point with band energies (16 atoms, 63 k-points, bands at 58 k-points): 16 s on 16 vCPUs (Intel Xeon).", "Together these used 2.2 vCPU-hours."]}}